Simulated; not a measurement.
{"formula": "Na4ZnP6O18·6H2O", "space_group": "P-1", "property": "spin–orbit splittings at the band edges", "method": {"name": "r²SCAN with spin–orbit coupling", "program": "dft", "known_error": "In our tests on 11 semiconductors with no atom heavier than tellurium, r²SCAN's split-off energies were typically 5% under the measured ones (in Carrier and Wei, arXiv:cond-mat/0403409), while its gaps are usually too narrow, and its spin splittings have had only one test against measurement (Sakano et al., arXiv:1205.3005)."}, "notes": ["The bands, and so the gap, were made self-consistent with spin–orbit coupling, with no atom moved.", "The crystal has an inversion, which with time reversal keeps every level twofold, so no band's spins are split.", "Coordinates of k are in the reciprocal axes of the conventional cell.", "The remaining notes are on the crystal's structure and ground state.", "The gap in r²SCAN is typically 20 to 30% too narrow, by our tests."], "structure": {"cell": {"a": 7.351, "b": 9.092, "c": 9.225, "alpha": 64.41, "beta": 74.64, "gamma": 71.93}, "sites": [["Na", "2i", 0.1475, 0.1571, 0.5933], ["Na", "2i", 0.3692, 0.7823, 0.4771], ["Zn", "1a", 0, 0, 0], ["H", "2i", 0.2583, 0.4712, 0.4968], ["H", "2i", 0.3221, 0.7908, 0.0862], ["H", "2i", 0.1947, 0.687, 1.0771], ["H", "2i", 0.2858, 0.4184, 0.3555], ["H", "2i", 0.3407, 0.8427, 0.7938], ["H", "2i", 0.5204, 0.8911, 0.6707], ["P", "2i", 0.0418, 0.5664, 0.743], ["P", "2i", 0.1486, 0.1256, 0.2136], ["P", "2i", 0.3131, 0.2413, 0.8708], ["O", "2i", 0.014, 0.7038, 0.8188], ["O", "2i", 0.0594, 0.0033, 0.2046], ["O", "2i", 0.1141, 0.6409, 0.5647], ["O", "2i", 0.1348, 0.5018, 0.2031], ["O", "2i", 0.1791, 0.1649, 0.8424], ["O", "2i", 0.2184, 0.4361, 0.8333], ["O", "2i", 0.2312, 0.0769, 0.3631], ["O", "2i", 0.2372, 0.7937, 0.0181], ["O", "2i", 0.3167, 0.1741, 0.0626], ["O", "2i", 0.3256, 0.3781, 0.462], ["O", "2i", 0.3871, 0.8879, 0.6773], ["O", "2i", 0.4829, 0.7772, 0.2104]], "relaxed_in": "r²SCAN", "starting_structure": "a measured one from the Crystallography Open Database"}, "values": {"r²SCAN_gap_without_the_coupling_eV": 5.85, "r²SCAN_gap_with_the_coupling_eV": 5.85, "valence_top_at": "zone-boundary point k = (0, 0.5, 0)", "conduction_bottom_at": "Γ", "valence_spin_splitting_meV": 0, "valence_spin_splitting_coefficient_α_eV_Å": 0, "conduction_spin_splitting_meV": 0, "conduction_spin_splitting_coefficient_α_eV_Å": 0}, "ground_state": {"method": "r²SCAN", "program": "dft", "energy_above_hull_meV_per_atom": 24, "magnetic_order": "none"}, "notes_on_the_results": {"notes": ["Without the coupling, neither edge is a threefold level that lies clear of the other bands, so no split-off energy is given."]}, "run_times": {"this_property": ["r²SCAN+SOC single point with band energies (47 atoms, 3×3×3 k-mesh, with a search for the band edges over many further k-points): 58 s on 16 vCPUs (AMD EPYC)."]}}